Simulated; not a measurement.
{"film": "amorphous Y₂Si₂O₇", "guest": "Tl", "method": "Plane-wave PAW DFT in our DFT code, at Γ, in fixed periodic cells with one added atom of the guest. Many starts were proposed by a learned potential, and r²SCAN found every structure here, with a cutoff of 330 eV, coarse grids and a held total spin. Energies are single points at those structures, with a free spin and the program's search for lower electronic states, in r²SCAN, r²SCAN+rVV10 and PBEsol at 570 eV, and in HSE06 and DD-PBE0 at 510 eV. (The cutoffs are smooth, and the program's warnings quote their upper ends, 10% higher.) Another method may prefer another site, spin or path than r²SCAN's. DD-PBE0 is PBE0 with 1/ε∞ of exact exchange, here 0.32. A full shell with a wide gap was tested for a magnetic state only in r²SCAN. There is no spin–orbit coupling, and no thermal or zero-point term. A cell's highest filled and lowest empty Kohn–Sham levels are given where they lie at the guest, shifted for its images, which can put them outside the gap.", "cells": "The film is modelled by 5 periodic cells, with no surface, which were chosen from 8 for a low energy and a wide gap. They were quenched from the melt, with springs to keep hot anions from pairing: 5 by the learned potential NEP89, under 1 GPa, at a median of about 9 K/ps. The learned potential PET-MAD-S 1.6 then annealed each briefly and kept whichever of 210 or more local disturbances lowered it, and r²SCAN+rVV10 relaxed it to zero stress. This record uses 2 of them.", "check_against_measurements": "We found no measured energy of solution or charge level to check these against. Ten ions' bonds in silica, two silicate glasses and As₂Se₃ were a mean of 3.7% from those in X-ray absorption, and mostly too long, which missed our mark of 3%. The measured ions have compensating charges nearby, which these lack, and six are in a glass of another composition.", "known_errors": "Cells scatter by a median 0.14 eV, and in 10 trials another seed's first search moved the stablest energy by a mean of 0.15 eV (each about 6% of a typical one), and at worst by 0.65 eV. In cells four times as large, 9 energies at charge +1 moved by a mean of 0.02 eV (about 1%), 16 at +2 by 0.10 eV (2%), and 10 at higher charges by 0.25 eV (5%), and at worst by 0.53 eV. About a tenth of charged sites have a potential that is centred away from the guest, and can be further off. VASP's r²SCAN, at the same structures, differed from 21 energies of solution by a mean of 0.04 eV (1.5%). A search twice as hard found a site over 0.1 eV lower for 16 of 81 charges, and ended that much higher for 3. Real films have rarer and deeper sites, and other defects, than a few small cells do, and their density may differ.", "film_alone": {"atoms_in_a_cell": {"O": 70, "Si": 20, "Y": 20}, "density_g_per_cm3": 4.04, "r²SCAN_permittivity_at_Γ_as_a_median_of_three_cells": {"static": 10.99, "optical": 3.09}, "gap_at_Γ_eV": {"r²SCAN": 4.9, "r²SCAN+rVV10": 4.79, "PBEsol": 4.26, "HSE06": 6.02, "DD-PBE0": 7.46}}, "definitions": "An energy of solution is that of moving one atom from its own crystal (hcp Tl, relaxed in each semilocal method on a dense mesh), or from the vacuum, to the lowest site found in a cell. Any electrons go to or from the middle of that method's gap. A real contact sets another Fermi level, and each eV higher adds the charge × 1 eV, so a negative energy needn't mean that the metal dissolves. A charge is the whole cell's, and needn't be the guest's oxidation state. Its images are corrected by Kumagai and Oba's scheme. Charges from 0 to +3 were tried. A learned potential relaxed over 100 starts in a cell, in its voids and its bonds, and at each charge r²SCAN relaxed the lowest few and some others. In cell 1 r²SCAN also started from low sites found there for Mo, Pd, La and In. The guest replaces no atom, so a slow reaction with the film could end lower. A charge has values only if r²SCAN leaves no loose electron, hole or spin in the film in at least half of the cells, though the film's own bonds may take up or give a pair of electrons. A level under 0 or over the gap lies in a band. Two of the film's atoms count as bonded up to 0.33 Å over their covalent radii's sum, unless both are Si, Ge, B or P and they share two or more N, O or C neighbours. A bond is listed as broken or made only if their distance also changes by over 0.5 Å, and a metal's contacts with metals, Si or Ge aren't listed.", "stablest_charge_at_mid-gap": {"r²SCAN": "+1", "r²SCAN+rVV10": "+1", "PBEsol": "+1", "HSE06": "+1", "DD-PBE0": "+1"}, "its_mean_energy_of_solution_eV": {"from_its_crystal": {"r²SCAN": 0.02, "r²SCAN+rVV10": -0.26, "PBEsol": 0.1}, "from_the_free_atom": {"r²SCAN": -2.07, "r²SCAN+rVV10": -2.61, "PBEsol": -2.29, "HSE06": -1.85, "DD-PBE0": -2.01}}, "references'_moments_μB": {"the_free_atom": 1.0}, "mean_charge_levels_over_the_valence_edge_eV": {"r²SCAN": {"+3/+1": 0.9, "+1/0": 4.0}, "r²SCAN+rVV10": {"+3/+1": 0.9, "+1/0": 3.96}, "PBEsol": {"+3/+1": 0.68, "+1/0": 3.64}, "HSE06": {"+3/+1": 1.76, "+1/0": 4.87}, "DD-PBE0": {"+3/+1": 2.6, "+1/0": 5.72}}, "methods_agree_on": {"the_stablest_charge": true, "the_sign_from_its_crystal": false, "the_sign_from_the_free_atom": true}, "by_charge": {"0": {"mean_from_its_crystal_eV": {"r²SCAN": 1.57, "r²SCAN+rVV10": 1.31, "PBEsol": 1.61}, "mean_from_the_free_atom_eV": {"r²SCAN": -0.51, "r²SCAN+rVV10": -1.05, "PBEsol": -0.78, "HSE06": 0.01, "DD-PBE0": -0.03}, "r²SCAN_lowest_sites": {"cell 1": {"from_its_crystal_eV": 1.5, "film's_bonds_changed": "none", "neighbours_Å": "O 2.38", "cell's_moment_μB": 1.0, "atoms_within_3.6_Å_of_the_guest_xyz": "O -1.56 1.80 0.00; O 0.86 1.72 -2.07; O 1.43 -0.95 -2.28; O -1.51 0.14 -2.47; O 2.67 1.24 0.79; O -1.31 -1.79 2.19; Si 0.25 -1.86 2.58; O 0.86 -0.43 3.05; O 0.67 2.89 1.23; O 1.07 -2.70 1.42; O -1.79 1.12 2.55; O -2.92 -1.45 -0.71; Si -2.22 2.16 1.39; Si -2.40 -1.15 -2.20; Y 2.97 0.51 -1.73"}, "cell 2": {"from_its_crystal_eV": 1.64, "film's_bonds_changed": {"broken": {"Y–O": 3}, "made": {"Y–O": 5}}, "neighbours_Å": "Y 3.54", "guest's_Bader_charge_e": 0.22, "cell's_moment_μB": 1.0, "guest's_Hirshfeld_moment_μB": 0.37, "atoms_within_3.6_Å_of_the_guest_xyz": "O -1.47 1.54 1.75; O -1.59 -1.07 2.01; O 1.06 2.42 1.06; O 1.77 -1.81 -1.35; Si -0.34 2.69 1.79; Si 0.92 -1.65 -2.66; O 0.65 0.57 3.19; O -0.59 -2.20 -2.42; O 0.91 -0.17 -3.20; Y 0.37 -1.77 2.81; O 0.29 -3.27 1.04; O 1.04 2.78 -1.83; Y -0.35 1.49 -3.20; Y -2.77 2.22 0.00; O -2.15 0.03 -2.88"}}}, "+1": {"mean_from_its_crystal_eV": {"r²SCAN": 0.02, "r²SCAN+rVV10": -0.26, "PBEsol": 0.1}, "mean_from_the_free_atom_eV": {"r²SCAN": -2.07, "r²SCAN+rVV10": -2.61, "PBEsol": -2.29, "HSE06": -1.85, "DD-PBE0": -2.01}, "r²SCAN_lowest_sites": {"cell 1": {"from_its_crystal_eV": -0.13, "charge_correction_in_that_eV": 0.15, "film's_bonds_changed": "none", "neighbours_Å": "O 2.40, Si 3.14", "guest's_Bader_charge_e": 0.76, "cell's_moment_μB": 0, "atoms_within_3.6_Å_of_the_guest_xyz": "O -1.63 1.76 -0.04; O 0.74 1.74 -2.11; O 1.39 -0.97 -2.31; O -1.57 0.14 -2.56; O 2.67 1.26 0.75; O -1.35 -1.75 2.14; Si 0.21 -1.85 2.53; O 0.81 -0.42 3.01; O 1.00 -2.68 1.34; O 0.63 2.88 1.18; O -1.90 1.18 2.51; O -2.95 -1.43 -0.79; Y 2.92 0.48 -1.76; Si -2.29 2.21 1.34; Si -2.43 -1.18 -2.29"}, "cell 2": {"from_its_crystal_eV": 0.16, "charge_correction_in_that_eV": 0.12, "film's_bonds_changed": {"broken": {"Y–O": 13, "Si–O": 3}, "made": {"Y–O": 10, "Si–O": 3}}, "neighbours_Å": "O 2.59, O 2.61", "guest's_Bader_charge_e": 0.76, "cell's_moment_μB": 0, "highest_filled_level": {"over_the_film's_valence_edge_eV": 0.14, "share_on_the_guest": 0.35}, "atoms_within_3.6_Å_of_the_guest_xyz": "O -1.15 2.20 -0.72; O -1.73 -0.72 -1.82; O -1.52 -1.36 1.80; O 0.75 -1.56 -2.13; O 1.50 -1.42 1.88; O 1.85 1.63 1.54; O 1.59 2.31 -1.01; Si -0.80 -1.74 -2.67; Si 0.14 3.08 -1.28; O 3.03 -0.78 -1.31; O -3.30 0.52 0.76; Si -3.02 -0.97 1.32; Si 2.60 2.31 0.32; Y -0.10 -3.21 1.45; O -1.57 2.10 2.47"}}}, "+2": {"mean_from_its_crystal_eV": {"r²SCAN": 1.83, "r²SCAN+rVV10": 1.51, "PBEsol": 1.84}, "mean_from_the_free_atom_eV": {"r²SCAN": -0.25, "r²SCAN+rVV10": -0.84, "PBEsol": -0.54, "HSE06": -0.26, "DD-PBE0": -0.53}, "r²SCAN_lowest_sites": {"cell 1": {"from_its_crystal_eV": 1.57, "charge_correction_in_that_eV": 0.47, "film's_bonds_changed": {"broken": {"Y–O": 8, "Si–O": 1}, "made": {"Y–O": 5, "Si–O": 1}}, "neighbours_Å": "O 2.20, O 2.36, O 2.37, O 2.49, O 2.62", "guest's_Bader_charge_e": 1.05, "cell's_moment_μB": 1.0, "guest's_Hirshfeld_moment_μB": 0.34, "highest_filled_level": {"over_the_film's_valence_edge_eV": 0.97, "share_on_the_guest": 0.36}, "lowest_empty_level": {"over_the_film's_valence_edge_eV": 1.9, "share_on_the_guest": 0.35}, "atoms_within_3.6_Å_of_the_guest_xyz": "O 2.10 0.46 -0.43; O -0.07 0.62 -2.28; O -0.45 -1.06 2.07; O 1.39 -2.01 -0.47; O 0.18 2.61 0.15; O -2.42 1.73 0.49; Si -1.40 2.84 -0.11; Y -2.31 0.44 2.32; Y -1.28 -2.96 0.98; Y 2.42 -0.48 -2.44; Si 0.79 -2.99 -1.59; O 2.71 0.24 2.23; Y 3.25 -1.28 0.62; Si -0.86 1.89 -2.87; Y 2.36 2.59 -0.68; O -0.50 1.39 3.28"}, "cell 2": {"from_its_crystal_eV": 2.1, "charge_correction_in_that_eV": 0.47, "film's_bonds_changed": {"broken": {"Y–O": 14, "Si–O": 3}, "made": {"Y–O": 12, "Si–O": 3}}, "neighbours_Å": "O 2.38, O 2.41, O 2.42, O 2.65", "guest's_Bader_charge_e": 1.17, "cell's_moment_μB": 1.0, "guest's_Hirshfeld_moment_μB": 0.39, "highest_filled_level": {"over_the_film's_valence_edge_eV": 0.02, "share_on_the_guest": 0.37}, "lowest_empty_level": {"over_the_film's_valence_edge_eV": 0.69, "share_on_the_guest": 0.39}, "atoms_within_3.6_Å_of_the_guest_xyz": "O -1.38 -0.73 -1.79; O -1.28 -1.36 1.52; O -0.92 2.08 -0.81; O 1.61 -1.39 1.57; O 1.76 1.63 1.31; O 1.05 -1.58 -2.16; O 1.78 2.17 -1.25; O -3.11 0.45 0.57; Si -2.84 -1.04 1.13; Si -0.50 -1.79 -2.70; O -1.39 1.94 2.29; Si 0.33 2.97 -1.44; Si 2.70 2.18 0.15; Y 0.12 -3.35 1.25"}}}, "+3": {"mean_from_its_crystal_eV": {"r²SCAN": 3.1, "r²SCAN+rVV10": 2.74, "PBEsol": 3.0}, "mean_from_the_free_atom_eV": {"r²SCAN": 1.02, "r²SCAN+rVV10": 0.38, "PBEsol": 0.62, "HSE06": 0.65, "DD-PBE0": 0.24}, "r²SCAN_lowest_sites": {"cell 1": {"from_its_crystal_eV": 2.47, "charge_correction_in_that_eV": 1.14, "film's_bonds_changed": {"broken": {"Y–O": 8, "Si–O": 1}, "made": {"Y–O": 5, "Si–O": 1}}, "neighbours_Å": "O 2.10, O 2.10, O 2.24, O 2.36, O 2.41", "guest's_Bader_charge_e": 1.58, "cell's_moment_μB": 0, "lowest_empty_level": {"over_the_film's_valence_edge_eV": 2.22, "share_on_the_guest": 0.36}, "atoms_within_3.6_Å_of_the_guest_xyz": "O -0.64 -1.02 1.72; O 2.00 0.36 -0.55; O -0.41 0.48 -2.15; O 0.01 2.36 0.05; O 1.13 -2.07 -0.47; O -2.54 1.48 0.37; Si -1.58 2.68 -0.15; O 2.52 0.14 2.11; Y -2.55 0.34 2.29; Y 2.24 2.51 -0.80; Y 3.10 -1.45 0.57; O -0.67 1.23 3.19; Y 2.34 -0.63 -2.53; Si -1.10 1.77 -2.85; Si 0.60 -3.08 -1.62; Y -1.48 -3.13 0.87"}, "cell 2": {"from_its_crystal_eV": 3.74, "charge_correction_in_that_eV": 1.04, "film's_bonds_changed": {"broken": {"Y–O": 16, "Si–O": 3}, "made": {"Y–O": 12, "Si–O": 3}}, "neighbours_Å": "O 2.21, O 2.23, O 2.27, O 2.29, O 2.39", "guest's_Bader_charge_e": 1.67, "cell's_moment_μB": 0, "lowest_empty_level": {"over_the_film's_valence_edge_eV": 1.22, "share_on_the_guest": 0.38}, "atoms_within_3.6_Å_of_the_guest_xyz": "O -1.00 -0.77 -1.81; O -1.19 -1.42 1.24; O 1.51 1.42 0.93; O -0.86 1.88 -0.99; O 1.56 -1.45 1.10; O -1.35 1.75 2.00; O -3.07 0.32 0.32; O 1.77 2.00 -1.59; Si -2.79 -1.17 0.85; O 1.37 -1.58 -2.45; Si 2.61 1.98 -0.15; Si 0.32 2.80 -1.72; Si -0.20 -1.85 -2.80; Si 1.61 -1.59 2.76; Y 0.55 1.74 3.10"}}}}, "doubts": ["Some of these results are doubtful; see the notes after them."], "notes_on_the_results": {"doubts": ["At charge 0 in cell 1, in r²SCAN, r²SCAN+rVV10, PBEsol, HSE06 and DD-PBE0, an electron lies in the film, away from the guest.", "At charge 0 in cell 2, a site that was lower only by the film's own settling was passed over.", "At charge +1 in cell 2, the film ends 0.29 eV lower in r²SCAN once the guest is taken out again, and that gain isn't counted.", "At charge +2 in cell 2, the film ends 0.29 eV lower in r²SCAN once the guest is taken out again, and that gain isn't counted.", "At charge +3 in cell 2, the film ends 0.29 eV lower in r²SCAN once the guest is taken out again, and that gain isn't counted."]}, "run_times": ["the guest's starting places, by geometry alone, 2 runs: 9 to 11 s each on 4 vCPUs (AMD EPYC 9755).", "relaxations with a learned potential, and not DFT, 16 runs (111 atoms): 4 to 35 s each on one shared H100.", "relaxations at each charge, in r²SCAN at the searches' cutoff, in our DFT code, 2 runs (111 atoms): 59 to 74 s each on one H100.", "relaxations at each charge, in r²SCAN at the searches' cutoff, in our DFT code, 5 runs (111 atoms): 437 to 1,522 s each on 4 vCPUs (AMD EPYC 9755).", "relaxations of the film with the guest taken out, in r²SCAN at the searches' cutoff, in our DFT code, 6 runs (110 atoms): 56 to 579 s each on 4 vCPUs (AMD EPYC 9755).", "single points in r²SCAN, with the search for lower states, in our DFT code, 6 runs (110 atoms): 72 to 451 s each on 8 vCPUs (AMD EPYC 9755).", "single points in r²SCAN, then r²SCAN+rVV10, then PBEsol, with the search for lower states, in our DFT code, 10 runs (110 to 111 atoms): 135 to 419 s each on 8 vCPUs (AMD EPYC 9755, Intel Xeon).", "single points in HSE06, then DD-PBE0, with the search for lower states, in our DFT code, 2 runs (110 atoms): 15 to 20 s each on one H200.", "single points in HSE06, then DD-PBE0, with the search for lower states, in our DFT code, 8 runs (111 atoms): 16 to 49 s each on one H100.", "the free atom in r²SCAN, in our DFT code (1 atoms): 1,729 s on 8 vCPUs (Intel Xeon).", "the free atom in r²SCAN+rVV10, in our DFT code (1 atoms): 663 s on 8 vCPUs (AMD EPYC).", "the free atom in PBEsol, in our DFT code (1 atoms): 1,357 s on 8 vCPUs (Intel Xeon).", "the free atom in HSE06, in our DFT code (1 atoms): 475 s on 8 vCPUs (Intel Xeon).", "the free atom in DD-PBE0, in our DFT code (1 atoms): 449 s on 8 vCPUs (AMD EPYC 9755).", "the guest's own crystal, relaxed in r²SCAN, in our DFT code (2 atoms): 27 s on 8 vCPUs (AMD EPYC).", "the guest's own crystal, relaxed in r²SCAN+rVV10, in our DFT code (2 atoms): 35 s on 8 vCPUs (Intel Xeon).", "the guest's own crystal, relaxed in PBEsol, in our DFT code (2 atoms): 21 s on 8 vCPUs (Intel Xeon)."]}